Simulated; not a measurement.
{"material": "PbSnO₃/BaZr₀.₂₅Ti₀.₇₅O₃ on BaZr₀.₂₅Ti₀.₇₅O₃(001)", "family": "junctions of perovskite oxides", "design": {"substrate": "BaZr0.25Ti0.75O3", "face": "001", "first": "PbSnO3", "second": "BaZr0.25Ti0.75O3"}, "junction": "PbSnO₃/BaZr₀.₂₅Ti₀.₇₅O₃ on BaZr₀.₂₅Ti₀.₇₅O₃(001)", "structure": "perovskite", "substrate": "BaZr₀.₂₅Ti₀.₇₅O₃", "face": "(001)", "method": {"program": "dft", "version": "0.2.0 for most permittivities and relaxations of superlattices", "settings": "PAW at 520 eV. Each layer is relaxed in r²SCAN as a strained bulk crystal. Its band edges are those of a dielectric-dependent hybrid, which is PBE0 with its share of exact exchange set once to the inverse of the layer's electronic permittivity in r²SCAN. r²SCAN adds the shifts from a finer k-mesh and from spin–orbit coupling. The potentials at the atoms of an r²SCAN superlattice line up the two layers, whose middles are held while the interfaces relax, and the barriers are the mean of its two interfaces'."}, "check_against_measurements": {"summary": "The barrier for holes was compared with five measured junctions (Schafranek et al., 2011; Treske et al., 2015; Baniecki et al., 2017; Kim et al., 2019; Hoffmann et al., 2026), which are too few for a verdict. Two of the five are photoemission values that their authors think 0.3 and 0.4 eV too small, and two more junctions were left out since laboratories disagree. Its mean error was 0.58 eV in a value, more than the measured values' mean size of 0.34 eV, and 0.43 eV in a change between two junctions, which beats predicting no change (0.73 eV) only through one of the five. Two barriers calculated as 1.1 eV were measured as 0.16 and 0.30 eV, and one calculated as −0.54 eV as 0.15 eV. HSE06, which hadn't been chosen beforehand, did better on the same five, with 0.37 eV in a value and 0.16 eV in a change. The barrier for electrons did worse than predicting no change, with a mean error of 1.2 eV on six junctions, whose values were derived from valence offsets and gaps, or from tunnelling fits that their authors call underestimates (Kim et al., 2017 and 2019; Cho et al., 2021). Alloys and the gaps are unchecked.", "properties": {"barrier for holes": {"bar": "missed, with too few cases, an error in a change of 0.43 eV, against a bar of 0.35 and 0.73 for predicting no change, and an error in a value of 0.58 eV, against a bar of 0.17", "least_change_taken_as_resolved": "0.75 eV"}}, "failed": {"barrier for electrons": "an error in a change of 0.83 eV, against a bar of 0.13 and 0.27 for predicting no change"}}, "warnings": "An alloy is one small ordered cell, the interfaces are undoped, and the atoms don't vibrate. Whether a layer could be grown, or would relax its strain, separate or take another structure, is untested. Each bulk layer keeps a centre of inversion, so a ferroelectric is calculated unpolarised. The superlattice's free planes can polarise. In five junctions with a titanate, barring their moves in the plane changed the r²SCAN line-up by up to 0.05 eV. Relaxed in the DFT code's r²SCAN, eleven alloys' lattice constants lay from 0.1% below to 0.8% above the interpolated ones, so an alloy's strains can be out by that much. Two B cations in equal amounts are in rock-salt order, whose gap may be far from a random alloy's. The layers share an AO plane at one interface and a BO₂ plane at the other, and the barriers are the mean of the two. Those planes leave no charge even where the cations' valences differ, so any electron gas is left out.", "definitions": "The barrier for electrons is the second layer's conduction edge less the first's, and that for holes is the first's valence edge less the second's. Of the four methods, the last is the result, and the only one that the check against measurements speaks of. The substrate only sets the lattice in the plane. Strain is positive under tension, against a lattice that in an alloy is interpolated linearly between calculated ones.", "barriers_from_the_first_layer_into_the_second_eV": {"r²SCAN": {"electrons": -0.313, "holes": 0.34}, "HSE06": {"electrons": -0.097, "holes": 0.509}, "dielectric-dependent hybrid": {"electrons": -0.098, "holes": 0.475}, "that hybrid with spin–orbit coupling": {"electrons": -0.066, "holes": 0.456}}, "calculated_alignment": "between straddling and staggered, as one barrier is under 0.1 eV", "layers": [{"material": "PbSnO₃", "is_an_ordered_model_of_an_alloy": false, "strains_along_the_cell_vectors_in_the_plane_percent": [-0.63, -0.63], "principal_strains_in_the_plane_percent": [-0.63, -0.63], "strain_along_the_growth_percent": 0.58, "mean_bonds_A": {"Sn–O": 2.064}, "mean_B_O_B_angles_degrees": {"in the plane": 159.2, "across the plane": 160.7}, "electronic_permittivity_r2scan": 5.58, "share_of_exact_exchange": 0.179, "orbitals_of_the_edges_r2scan": {"valence": {"O 2p": 0.788, "Pb 6s": 0.2}, "conduction": {"O 2s": 0.125, "O 2p": 0.259, "Sn 5s": 0.562, "Pb 6s": 0.046, "Pb 6p": 0.008}}, "gap_eV": {"r²SCAN": 2.202, "HSE06": 2.887, "dielectric-dependent hybrid": 3.031, "that hybrid with spin–orbit coupling": 3.012}, "structure_before_relaxing_A": {"symbols": ["O", "O", "O", "O", "O", "O", "O", "O", "O", "O", "O", "O", "Sn", "Sn", "Sn", "Sn", "Pb", "Pb", "Pb", "Pb"], "cell": [[5.723, 0.0, 0.0], [0.0, 5.723, 0.0], [0.0, 0.0, 8.174699]], "positions": [[1.287675, 1.573825, -0.204379], [4.149175, 1.287675, 0.204379], [1.573825, 4.435325, -0.204379], [4.435325, 4.149175, 0.204379], [0.286134, 0.0, 2.043675], [2.575366, 2.8615, 2.043675], [1.287675, 1.573825, 4.291728], [4.149175, 1.287675, 3.882971], [1.573825, 4.435325, 4.291728], [4.435325, 4.149175, 3.882971], [-0.286134, 0.0, 6.131024], [3.147634, 2.8615, 6.131024], [0.0, 0.0, 0.0], [2.8615, 2.8615, 0.0], [0.0, 0.0, 4.087349], [2.8615, 2.8615, 4.087349], [2.8615, 0.0, 2.043675], [0.0, 2.8615, 2.043675], [2.8615, 0.0, 6.131024], [0.0, 2.8615, 6.131024]]}, "structure_after_relaxing_A": {"symbols": ["O", "O", "O", "O", "O", "O", "O", "O", "O", "O", "O", "O", "Sn", "Sn", "Sn", "Sn", "Pb", "Pb", "Pb", "Pb"], "cell": [[5.723, 0.0, 0.0], [0.0, 5.723, 0.0], [0.0, 0.0, 8.191152]], "positions": [[1.236367, 1.621794, 7.939925], [4.097867, 1.239706, 0.251227], [1.625133, 4.483294, 7.939925], [4.486633, 4.101206, 0.251227], [0.345741, 0.038711, 2.047788], [2.515759, 2.900211, 2.047788], [1.236367, 1.621794, 4.346803], [4.097867, 1.239706, 3.844349], [1.625133, 4.483294, 4.346803], [4.486633, 4.101206, 3.844349], [5.377259, -0.038711, 6.143364], [3.207241, 2.822789, 6.143364], [0.0, 0.0, 0.0], [2.8615, 2.8615, 0.0], [-0.0, 0.0, 4.095576], [2.8615, 2.8615, 4.095576], [2.876683, -0.092644, 2.047788], [-0.015183, 2.768856, 2.047788], [2.846317, 0.092644, 6.143364], [0.015183, 2.954144, 6.143364]]}}, {"material": "BaZr₀.₂₅Ti₀.₇₅O₃", "is_an_ordered_model_of_an_alloy": true, "strains_along_the_cell_vectors_in_the_plane_percent": [0.0, 0.0], "principal_strains_in_the_plane_percent": [0.0, 0.0], "strain_along_the_growth_percent": 0.02, "mean_bonds_A": {"Zr–O": 2.093, "Ti–O": 2.0}, "mean_B_O_B_angles_degrees": {"in the plane": 180.0, "across the plane": 180.0}, "electronic_permittivity_r2scan": 5.55, "share_of_exact_exchange": 0.18, "orbitals_of_the_edges_r2scan": {"valence": {"O 2p": 0.998}, "conduction": {"Ti 3d": 0.995}}, "gap_eV": {"r²SCAN": 2.228, "HSE06": 3.299, "dielectric-dependent hybrid": 3.408, "that hybrid with spin–orbit coupling": 3.402}, "structure_before_relaxing_A": {"symbols": ["O", "O", "O", "O", "O", "O", "O", "O", "O", "O", "O", "O", "Zr", "Ti", "Ti", "Ti", "Ba", "Ba", "Ba", "Ba"], "cell": [[5.723, 0.0, 0.0], [0.0, 5.723, 0.0], [0.0, 0.0, 8.094]], "positions": [[1.287675, 1.573825, -0.202339], [4.149175, 1.287675, 0.202339], [1.573825, 4.435325, -0.202339], [4.435325, 4.149175, 0.202339], [0.286166, 0.0, 2.0235], [2.575334, 2.8615, 2.0235], [1.287675, 1.573825, 4.249339], [4.149175, 1.287675, 3.844661], [1.573825, 4.435325, 4.249339], [4.435325, 4.149175, 3.844661], [-0.286166, 0.0, 6.0705], [3.147666, 2.8615, 6.0705], [0.0, 0.0, 0.0], [2.8615, 2.8615, 0.0], [0.0, 0.0, 4.047], [2.8615, 2.8615, 4.047], [2.8615, 0.0, 2.0235], [0.0, 2.8615, 2.0235], [2.8615, 0.0, 6.0705], [0.0, 2.8615, 6.0705]]}, "structure_after_relaxing_A": {"symbols": ["O", "O", "O", "O", "O", "O", "O", "O", "O", "O", "O", "O", "Zr", "Ti", "Ti", "Ti", "Ba", "Ba", "Ba", "Ba"], "cell": [[5.723, 0.0, 0.0], [0.0, 5.723, 0.0], [3.3e-05, -0.000133, 8.095959]], "positions": [[1.477608, 1.477364, 8.095919], [4.245501, 1.477572, 3.5e-05], [1.477532, 4.245295, 8.095925], [4.245426, 4.245502, 4e-05], [8.3e-05, -7.7e-05, 2.100063], [2.861474, 2.861434, 2.055308], [1.431238, 1.431197, 4.048009], [4.291755, 1.431162, 4.047949], [1.431278, 4.291704, 4.04801], [4.291795, 4.29167, 4.04795], [5.722951, -5.6e-05, 5.995896], [2.861559, 2.861432, 6.040652], [-0.0, -0.0, -0.0], [2.8615, 2.8615, -0.0], [1.7e-05, -6.7e-05, 4.04798], [2.861517, 2.861433, 4.04798], [2.861515, -6.3e-05, 2.069485], [1.5e-05, 2.861424, 2.069482], [2.861518, -7e-05, 6.026474], [1.8e-05, 2.861443, 6.026477]]}}], "superlattice": {"thicknesses_A": {"BaZr₀.₂₅Ti₀.₇₅O₃": 22.3, "PbSnO₃": 26.6}, "atoms_held": [1, 3, 6, 8, 11, 14, 17, 20, 23, 26, 29, 31, 34, 36, 39, 42, 45, 48, 51, 53, 56, 59, 63, 66, 70, 73, 76, 79, 82, 85, 89, 92, 95, 98, 102, 105, 108, 111, 115, 118], "structure_before_relaxing_A": {"symbols": ["O", "O", "O", "O", "O", "O", "O", "O", "O", "O", "O", "O", "O", "O", "O", "O", "O", "O", "O", "O", "O", "O", "O", "O", "O", "O", "O", "O", "O", "O", "O", "O", "O", "Zr", "Zr", "Zr", "Ti", "Ti", "Ti", "Ti", "Ti", "Ti", "Ti", "Ti", "Ba", "Ba", "Ba", "Ba", "Ba", "Ba", "Ba", "Ba", "Ba", "Ba", "Ba", "O", "O", "O", "O", "O", "O", "O", "O", "O", "O", "O", "O", "O", "O", "O", "O", "O", "O", "O", "O", "O", "O", "O", "O", "O", "O", "O", "O", "O", "O", "O", "O", "O", "O", "O", "O", "O", "O", "O", "Sn", "Sn", "Sn", "Sn", "Sn", "Sn", "Sn", "Sn", "Sn", "Sn", "Sn", "Sn", "Sn", "Pb", "Pb", "Pb", "Pb", "Pb", "Pb", "Pb", "Pb", "Pb", "Pb", "Pb", "Pb", "Pb"], "cell": [[5.723, 0.0, 0.0], [0.0, 5.723, 0.0], [9.1e-05, -0.000366, 48.885131]], "positions": [[1.477666, 1.477131, 48.885091], [1.477608, 1.477364, 8.095919], [1.477641, 1.477231, 16.191878], [4.245534, 1.477439, 8.095994], [4.245567, 1.477306, 16.191953], [1.47759, 4.245062, 48.885097], [1.477532, 4.245295, 8.095925], [1.477565, 4.245162, 16.191884], [4.245459, 4.245369, 8.095999], [4.245492, 4.245236, 16.191958], [8.3e-05, 5.722923, 2.100063], [0.000116, 5.72279, 10.196022], [0.000149, 5.722657, 18.291981], [2.861474, 2.861434, 2.055308], [2.861507, 2.861301, 10.151267], [2.86154, 2.861168, 18.247226], [1.431238, 1.431197, 4.048009], [1.431271, 1.431064, 12.143968], [1.431304, 1.430931, 20.239927], [4.291755, 1.431162, 4.047949], [4.291788, 1.431029, 12.143908], [4.291821, 1.430896, 20.239867], [1.431278, 4.291704, 4.04801], [1.431311, 4.291571, 12.143969], [1.431344, 4.291438, 20.239928], [4.291795, 4.29167, 4.04795], [4.291828, 4.291537, 12.143909], [4.291861, 4.291404, 20.239868], [5.722951, 5.722944, 5.995896], [5.722984, 5.722811, 14.091855], [2.861559, 2.861432, 6.040652], [2.861592, 2.861299, 14.136611], [2.861625, 2.861166, 22.23257], [-0.0, 0.0, -0.0], [3.3e-05, 5.722867, 8.095959], [6.6e-05, 5.722734, 16.191918], [2.861533, 2.861367, 8.095959], [2.861566, 2.861234, 16.191918], [1.7e-05, 5.722933, 4.04798], [5e-05, 5.7228, 12.143939], [8.3e-05, 5.722667, 20.239898], [2.861517, 2.861433, 4.04798], [2.86155, 2.8613, 12.143939], [2.861583, 2.861167, 20.239898], [2.861515, 5.722937, 2.069485], [2.861548, 5.722804, 10.165444], [2.861581, 5.722671, 18.261403], [1.5e-05, 2.861424, 2.069482], [4.8e-05, 2.861291, 10.165441], [8.1e-05, 2.861158, 18.2614], [2.861518, 5.72293, 6.026474], [2.861551, 5.722797, 14.122433], [1.8e-05, 2.861443, 6.026477], [5.1e-05, 2.86131, 14.122436], [8.4e-05, 2.861177, 22.218395], [1.236458, 1.621428, 24.060448], [1.236458, 1.621428, 32.2516], [1.236458, 1.621428, 40.442752], [4.097958, 1.23934, 24.562902], [4.097958, 1.23934, 32.754054], [4.097958, 1.23934, 40.945206], [4.097867, 1.239706, 0.251227], [1.625224, 4.482928, 24.060448], [1.625224, 4.482928, 32.2516], [1.625224, 4.482928, 40.442752], [4.486724, 4.10084, 24.562902], [4.486724, 4.10084, 32.754054], [4.486724, 4.10084, 40.945206], [4.486633, 4.101206, 0.251227], [0.345832, 0.038345, 26.359463], [0.345832, 0.038345, 34.550615], [0.345832, 0.038345, 42.741767], [2.51585, 2.899845, 26.359463], [2.51585, 2.899845, 34.550615], [2.51585, 2.899845, 42.741767], [1.236458, 1.621428, 28.658478], [1.236458, 1.621428, 36.84963], [1.236458, 1.621428, 45.040782], [4.097958, 1.23934, 28.156024], [4.097958, 1.23934, 36.347176], [4.097958, 1.23934, 44.538328], [1.625224, 4.482928, 28.658478], [1.625224, 4.482928, 36.84963], [1.625224, 4.482928, 45.040782], [4.486724, 4.10084, 28.156024], [4.486724, 4.10084, 36.347176], [4.486724, 4.10084, 44.538328], [5.37735, 5.683923, 22.263887], [5.37735, 5.683923, 30.455039], [5.37735, 5.683923, 38.646191], [5.37735, 5.683923, 46.837343], [3.207332, 2.822423, 30.455039], [3.207332, 2.822423, 38.646191], [3.207332, 2.822423, 46.837343], [9.1e-05, 5.722634, 24.311675], [9.1e-05, 5.722634, 32.502827], [9.1e-05, 5.722634, 40.693979], [2.861591, 2.861134, 24.311675], [2.861591, 2.861134, 32.502827], [2.861591, 2.861134, 40.693979], [2.8615, 2.8615, -0.0], [9.1e-05, 5.722634, 28.407251], [9.1e-05, 5.722634, 36.598403], [9.1e-05, 5.722634, 44.789555], [2.861591, 2.861134, 28.407251], [2.861591, 2.861134, 36.598403], [2.861591, 2.861134, 44.789555], [2.876774, 5.62999, 26.359463], [2.876774, 5.62999, 34.550615], [2.876774, 5.62999, 42.741767], [5.707908, 2.76849, 26.359463], [5.707908, 2.76849, 34.550615], [5.707908, 2.76849, 42.741767], [2.846408, 0.092278, 22.263887], [2.846408, 0.092278, 30.455039], [2.846408, 0.092278, 38.646191], [2.846408, 0.092278, 46.837343], [0.015274, 2.953778, 30.455039], [0.015274, 2.953778, 38.646191], [0.015274, 2.953778, 46.837343]]}, "structure_after_relaxing_A": {"symbols": ["O", "O", "O", "O", "O", "O", "O", "O", "O", "O", "O", "O", "O", "O", "O", "O", "O", "O", "O", "O", "O", "O", "O", "O", "O", "O", "O", "O", "O", "O", "O", "O", "O", "Zr", "Zr", "Zr", "Ti", "Ti", "Ti", "Ti", "Ti", "Ti", "Ti", "Ti", "Ba", "Ba", "Ba", "Ba", "Ba", "Ba", "Ba", "Ba", "Ba", "Ba", "Ba", "O", "O", "O", "O", "O", "O", "O", "O", "O", "O", "O", "O", "O", "O", "O", "O", "O", "O", "O", "O", "O", "O", "O", "O", "O", "O", "O", "O", "O", "O", "O", "O", "O", "O", "O", "O", "O", "O", "O", "Sn", "Sn", "Sn", "Sn", "Sn", "Sn", "Sn", "Sn", "Sn", "Sn", "Sn", "Sn", "Sn", "Pb", "Pb", "Pb", "Pb", "Pb", "Pb", "Pb", "Pb", "Pb", "Pb", "Pb", "Pb", "Pb"], "cell": [[5.723, 0.0, 0.0], [0.0, 5.723, 0.0], [9.1e-05, -0.000366, 48.885131]], "positions": [[1.568982, 1.327952, 48.804401], [1.477608, 1.477364, 8.095919], [1.476509, 1.475785, 16.185968], [4.245534, 1.477439, 8.095994], [4.245145, 1.477538, 16.195348], [1.333854, 4.166749, 48.798377], [1.477532, 4.245295, 8.095925], [1.477776, 4.245556, 16.181126], [4.245459, 4.245369, 8.095999], [4.246456, 4.241691, 16.189644], [0.05331, 5.691701, 2.11189], [0.000116, 5.72279, 10.196022], [-0.016067, 5.710186, 18.295951], [2.80644, 2.840522, 2.125209], [2.861507, 2.861301, 10.151267], [2.824959, 2.866355, 18.237959], [1.395377, 1.387057, 4.092599], [1.431271, 1.431064, 12.143968], [1.361333, 1.387789, 20.241512], [4.325462, 1.370647, 4.058352], [4.291788, 1.431029, 12.143908], [4.224868, 1.457599, 20.193457], [1.468936, 4.248319, 4.099068], [1.431311, 4.291571, 12.143969], [1.356568, 4.310056, 20.260819], [4.259081, 4.229418, 4.063957], [4.291828, 4.291537, 12.143909], [4.214559, 4.256697, 20.215918], [5.715537, 5.693255, 6.01212], [5.722984, 5.722811, 14.091855], [2.867683, 2.842831, 6.074955], [2.861592, 2.861299, 14.136611], [2.904267, 2.74071, 22.199173], [-0.000433, 0.01254, -0.024308], [3.3e-05, 5.722867, 8.095959], [0.0037, 5.721722, 16.195063], [2.861533, 2.861367, 8.095959], [2.862405, 2.862461, 16.172529], [0.011017, 5.867173, 4.05638], [5e-05, 5.7228, 12.143939], [0.14821, 5.727343, 20.254597], [2.853163, 3.003133, 4.08453], [2.86155, 2.8613, 12.143939], [2.995928, 2.879515, 20.207464], [2.871744, 5.763718, 2.104064], [2.861548, 5.722804, 10.165444], [2.888134, 5.726191, 18.251876], [-0.003929, 2.90823, 2.105815], [4.8e-05, 2.861291, 10.165441], [0.027528, 2.85874, 18.240236], [2.865249, 5.75588, 6.056572], [2.861551, 5.722797, 14.122433], [-0.00356, 2.890163, 6.057091], [5.1e-05, 2.86131, 14.122436], [0.042202, 2.889891, 22.202274], [1.213516, 1.636881, 24.269738], [1.236458, 1.621428, 32.2516], [1.242315, 1.612516, 40.450342], [4.073453, 1.206938, 24.355926], [4.097958, 1.23934, 32.754054], [4.102811, 1.241811, 40.928587], [4.400029, 1.557043, 0.099508], [1.65394, 4.511257, 24.105057], [1.625224, 4.482928, 32.2516], [1.617786, 4.473909, 40.442231], [4.504276, 4.072821, 24.412581], [4.486724, 4.10084, 32.754054], [4.482334, 4.102182, 40.926019], [4.173542, 4.394152, 0.07681], [0.282071, -0.099452, 26.352402], [0.345832, 0.038345, 34.550615], [0.326836, 0.022391, 42.719021], [2.585959, 3.017246, 26.348484], [2.51585, 2.899845, 34.550615], [2.534176, 2.900764, 42.721551], [1.205917, 1.657616, 28.56673], [1.236458, 1.621428, 36.84963], [1.173294, 1.670033, 44.953058], [4.067815, 1.215876, 28.177216], [4.097958, 1.23934, 36.347176], [4.029027, 1.156802, 44.58052], [1.652841, 4.516893, 28.618552], [1.625224, 4.482928, 36.84963], [1.692025, 4.53313, 44.961557], [4.526686, 4.064049, 28.232915], [4.486724, 4.10084, 36.347176], [4.558227, 4.008592, 44.608999], [5.522067, 5.743009, 22.206198], [5.391056, 5.695965, 30.454316], [5.37735, 5.683923, 38.646191], [5.475163, 5.68624, 46.770842], [3.191832, 2.808552, 30.455087], [3.207332, 2.822423, 38.646191], [3.145994, 2.74067, 46.793288], [0.015453, 5.71634, 24.293486], [9.1e-05, 5.722634, 32.502827], [-0.007606, 5.718798, 40.676779], [2.852004, 2.858426, 24.280655], [2.861591, 2.861134, 32.502827], [2.86777, 2.858376, 40.679139], [2.868555, 2.872879, 0.001871], [-0.017119, 5.731419, 28.402447], [9.1e-05, 5.722634, 36.598403], [0.010742, 5.70805, 44.751764], [2.873117, 2.861407, 28.403849], [2.861591, 2.861134, 36.598403], [2.847072, 2.851068, 44.762549], [2.788887, 5.584575, 26.304008], [2.876774, 5.62999, 34.550615], [2.849007, 5.619554, 42.717825], [5.747903, 2.842678, 26.349465], [5.707908, 2.76849, 34.550615], [5.730401, 2.75751, 42.718954], [3.029083, 0.141762, 22.180888], [2.856037, 0.09586, 30.443432], [2.846408, 0.092278, 38.646191], [2.918171, 0.117856, 46.808917], [0.002957, 2.961368, 30.434399], [0.015274, 2.953778, 38.646191], [-0.068736, 2.936223, 46.804439]]}}, "run_times": ["r²SCAN relaxation of a strained layer in the DFT code, 4 runs (20 atoms): 32 to 89 s each on 16 vCPUs (AMD EPYC, Intel Xeon).", "r²SCAN bands and permittivity of a strained layer in the DFT code (20 atoms): 108 s on 16 vCPUs (Intel Xeon).", "r²SCAN, HSE06, dielectric-dependent hybrid and spin–orbit levels of a strained layer in the DFT code, 2 runs (20 atoms): 116 to 200 s each on 16 vCPUs (AMD EPYC).", "r²SCAN bands and permittivity of a strained layer in the DFT code (20 atoms): 442 s on 16 vCPUs (AMD EPYC).", "r²SCAN relaxation of the superlattice (120 atoms): 879 s on 16 vCPUs (Intel Xeon)."]}